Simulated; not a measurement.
{"formula": "HfNb2C2", "space_group": "Immm", "property": "vacancy", "of": {"defect": "C vacancy", "charge": 0}, "method": {"name": "r²SCAN supercell, relaxed in a fixed cell", "program": "dft", "known_error": "In 25 pure metals the vacancy's energy was 0.3 eV from the measured one on average and up to 1.1 eV off; no alloy or metallic compound was checked, and of magnetic compounds only two oxides, whose O vacancies were 0.3 and 0.9 eV too high."}, "notes": ["It is in a supercell of 50 atoms that repeats every 9.3 Å.", "In the compound the chemical potential of C is at most its element's, and wherever it is lower, the vacancy costs less by as much.", "The values leave out spin–orbit coupling."], "values": {"formation_energy_with_its_atom_put_in_its_element_eV": 2.6, "the_same_with_no_atom_moved_eV": 2.76, "element_as": "graphite (space group P6_3/mmc)", "change_of_net_moment_muB": 0.0}, "structure": {"cell": {"a": 3.224, "b": 4.368, "c": 9.864}, "sites": [["Hf", "2a", 0, 0, 0], ["Nb", "4i", 0, 0, 0.3148], ["C", "4j", 0.5, 0, 0.1655]], "relaxed_in": "r²SCAN", "starting_structure": "a calculated one from the Alexandria database"}, "ground_state": {"method": "r²SCAN", "program": "dft", "energy_above_hull_meV_per_atom": 45, "magnetic_order": "none"}, "notes_on_the_results": {"notes": ["Relaxing moves the nearest atoms: 4 Nb by between 0.02 Å inwards and 0.08 Å outwards; 2 Hf by 0.04 Å outwards.", "A learned potential (PET-OMat) gave DFT its first guess, and found no other low minimum by pushing the atoms around this vacancy."]}, "run_times": {"this_property": ["The learned potential PET-OMat, relaxations of a supercell with a vacancy (49 atoms, 1 defect position): 32 s on 16 vCPUs (AMD EPYC).", "r²SCAN relaxation in a fixed cell, 2 runs (3×3×3 k-mesh): 31 s (49 atoms, 5 steps) and 59 s (50 atoms, 4 steps) on 16 vCPUs.", "r²SCAN single point, 4 runs: from 23 s (5 atoms, 270 k-points) to 6.7 min (49 atoms, 3×3×3 k-mesh) on 4 vCPUs, summing to 14 min.", "r²SCAN single point (49 atoms, 240 k-points): 3.6 min on 16 vCPUs (AMD EPYC).", "r²SCAN single point (5 atoms, 2,400 k-points): 1.7 min on 4 vCPUs (Intel Xeon).", "Together these used 2.6 vCPU-hours.", "Its runs, timed or not, include those on the perfect crystal, but not any shared ones behind its element's energy."]}}